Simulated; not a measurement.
{"formula": "C10H21NO7Zn", "space_group": "P-1", "property": "effective masses", "method": {"name": "r²SCAN+rVV10 without spin–orbit coupling or phonons, as the bare bands' conductivity masses, averaged over each edge's carriers at 300 K", "program": "The DFT code and BoltzTraP2 26.3.1"}, "notes": ["A carrier's mass is the harmonic mean over directions.", "The distance to the next band is the least at one k-point, among the states within 0.1 eV of the edge.", "A density-of-states mass gives the effective density of states at 300 K, and can lie under the conductivity mass where a band isn't parabolic.", "Values are capped at 50 mₑ. A heavier mass is only rough, and the interpolation's noise can make it far too light.", "Coordinates of k are in the reciprocal axes of the conventional cell.", "The remaining notes are on the crystal's structure and ground state.", "In a crystal of molecules, the gap in r²SCAN+rVV10 was typically 35 to 45% narrower than by G₀W₀ in our tests."], "structure": {"cell": {"a": 5.983, "b": 10.358, "c": 10.938, "alpha": 73.17, "beta": 77.8, "gamma": 84.89}, "sites": [["N", "2i", 0.0265, 0.168, 0.1636], ["H", "2i", 0.061, 0.4474, 0.6962], ["H", "2i", 0.1142, 0.5913, 0.4002], ["H", "2i", 0.0633, 0.9546, 0.1879], ["H", "2i", 0.0856, 0.6059, 0.0368], ["H", "2i", 0.1436, 0.9897, 0.6936], ["H", "2i", 0.1124, 0.6985, 0.2436], ["H", "2i", 0.1525, 0.1712, 0.8932], ["H", "2i", 0.1674, 0.9071, 0.4066], ["H", "2i", 0.1872, 0.8446, 0.9674], ["H", "2i", 0.2395, 0.3129, 0.0246], ["H", "2i", 0.2718, 0.0266, -0.0057], ["H", "2i", 0.3014, 0.5282, 0.8238], ["H", "2i", 0.2332, 0.2636, 0.5404], ["H", "2i", 0.3246, 0.8308, 0.8106], ["H", "2i", 0.3292, 0.1289, 0.4074], ["H", "2i", 0.3761, 0.0007, 0.2789], ["H", "2i", 0.3797, 0.617, 0.9627], ["H", "2i", 0.3821, 0.1758, 0.1161], ["H", "2i", 0.4206, 0.2461, 0.6506], ["H", "2i", 0.3836, 0.405, 0.5416], ["H", "2i", 0.4888, 0.7387, 0.1594], ["Zn", "2i", 0.0047, 0.2847, 0.2937], ["C", "2i", 0.0274, 0.027, 0.2458], ["C", "2i", 0.1021, 0.593, 0.3012], ["C", "2i", 0.1826, 0.7958, 0.8916], ["C", "2i", 0.2009, 0.0041, 0.3336], ["C", "2i", 0.206, 0.6438, 0.9452], ["C", "2i", 0.2393, 0.2033, 0.0652], ["C", "2i", 0.2812, 0.136, 0.9549], ["C", "2i", 0.3026, 0.5124, 0.2502], ["C", "2i", 0.4071, 0.7392, 0.5427], ["C", "2i", 0.3934, 0.2969, 0.5519], ["O", "2i", 0.1607, 0.5809, 0.8532], ["O", "2i", 0.1741, 0.1098, 0.3959], ["O", "2i", 0.2246, 0.6732, 0.5655], ["O", "2i", 0.2811, 0.3918, 0.2507], ["O", "2i", 0.4191, 0.8323, 0.5924], ["O", "2i", 0.5045, 0.1627, 0.8793], ["O", "2i", 0.4941, 0.568, 0.2101]], "relaxed_in": "r²SCAN+rVV10", "starting_structure": "a measured one from the Crystallography Open Database"}, "values": {"electron_mass_mₑ": 11, "electron_masses_by_direction_mₑ": {"at 4° from a": 4.8, "at 8° from [1−1−1]": 26, "at 4° from [01−1]": 43}, "electron_density_of_states_mass_mₑ": 8.7, "effective_density_of_conduction_states_at_300_K_per_cm3": 6.4e+20, "conduction_bottom_at": "zone-boundary point k = (0.5, 0.5, 0)", "distance_to_the_next_conduction_band_eV": 0.04, "hole_mass_mₑ": 13, "hole_masses_by_direction_mₑ": {"at 18° from a": 6.1, "at 9° from [1−10]": 23, "at 5° from the normal to the ab plane": "over 50"}, "hole_density_of_states_mass_mₑ": 9.5, "effective_density_of_valence_states_at_300_K_per_cm3": 7.3e+20, "valence_top_at": "Γ", "distance_to_the_next_valence_band_eV": 0.01}, "ground_state": {"method": "r²SCAN+rVV10", "program": "dft", "energy_above_hull_meV_per_atom": 129, "magnetic_order": "none"}, "notes_on_the_results": {"notes": ["Holes, whose edge lies at Γ: 6.07 mₑ at 18° from a, 22.7 at 9° from [1−10] and 62 at 5° from the normal to the ab plane, with a harmonic mean of 13.3. Their density-of-states mass, with all bands and valleys, is 9.47 mₑ. At the edge's own wavevector, the next band lies 0.12 eV lower. Among the states within 0.1 eV of the edge, that vertical distance falls to about 0.01 eV.", "The remaining notes are on the crystal's structure and ground state.", "Its volume ends 7% smaller than in the measured structure from which it began. The calculation leaves out thermal and zero-point expansion."], "on_the_method": {"known_error": "We have no test on crystals of molecules or on bands as narrow as its electrons' and holes', whose masses depend strongly on the functional, and whose real carriers often hop as small polarons."}}, "run_times": {"this_property": ["r²SCAN+rVV10 single point with band energies, 6 runs (80 atoms, 16 k-points): from 14 s (bands at 1 k-point) to 88 s (bands at 320 k-points) on 16 vCPUs, summing to 5.0 min.", "BoltzTraP2, band interpolation and Boltzmann transport (80 atoms, 9 bands, 330 irreducible k-points): 4 s on 4 vCPUs (Intel Xeon).", "Together these used 81 vCPU-minutes."]}}